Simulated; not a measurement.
{"what": "The least recoil energy that knocks Ta off a surface, as in sputtering and in the ion step of plasma atomic layer etching", "surface": "bare cubic TaN(100)", "kick": "It's given to the Ta atom, along the outward normal.", "series": "Other records change the material, its ending, the modifier, its coverage, the kicked atoms or the angle.", "method": "Born–Oppenheimer molecular dynamics in plane-wave PAW DFT, with r²SCAN in VASP, a cutoff of 400 eV and no dipole correction. It has a shifted 2×2 mesh, Gaussian smearing of 0.2 eV, whose free energy it follows, and the PAW files N and Ta_pv.", "search": "The kicked atoms are given one common velocity, and the rest start still, at 0 K. Velocity Verlet moves them on VASP's forces, with no thermostat and a time step that keeps each move under about 0.1 Å. As bonds stretch, the electrons are solved again from spin-polarised starts, and a lower state is taken. A trial near the threshold then goes back to about where that state became the lower. The energy that it still gains is added to the outward motion of the kicked atoms and their ligands. A trial ends once the leading atom has turned back, or has come clear, with whatever it carries, by 2.5 Å more than the covalent radii's sum and at least 4 Å, or by 0.8 Å less once it's over the whole slab and pulled by under 0.2 eV/Å. One that does neither in 1.6 ps or 700 steps, or that nears the slab's next image, counts as not leaving. One that is clear counts as leaving if it has energy to spare. That is its kinetic energy along the normal, less the binding that remains and the numerical drift of the total energy, of which a hot molecule, or one with atoms that weren't kicked, is charged only its rise's share. The binding comes from the slab and the fragment calculated apart, each neutral and as it stands. Kicks are tried until one that takes it off and one that doesn't lie within 6%. That assumes that a stronger kick never does less, which can fail where the atom runs into others or can take them with it. Where that seemed likely, a weaker kick was tried too.", "limits": "This is one site and one direction, and counts only the first flight. What leaves is taken to be neutral, and the electrons stay in their lowest state that was found. Their total spin is free to change, which a real flight may be too quick for, and would then cost more. There are no vibrations, which would spread the threshold, and no spin–orbit coupling, which would lower it for a heavy open-shell atom. It isn't the ion energy at which sputtering begins, since an ion passes on only part of its energy, and that has to be turned outwards.", "check_against_measurements": "Three thresholds in r²SCAN were checked against electron-beam damage. A threshold's largest part is the energy to free an atom, which was checked by 24 elements' cohesive energies, without zero-point or spin–orbit terms. In r²SCAN those are a mean of 0.36 eV (6%) off, and the differences between elements 0.51 eV (25%), of which 94% have the right sign. The three thresholds meet the marks that were set beforehand, and those differences miss theirs, of 20%. Neither check has a surface of this sort, so it's unchecked.", "slab": "Ta₃₂N₃₂, over 77 Å². The slab was cut from the bulk crystal, with 4 atomic layers. The lowest 2 are held at the bulk's places. A search found a rearranged form of the unmodified surface that r²SCAN+rVV10 puts 0.93 eV a cell lower, which wasn't used. Its lattice is r²SCAN+rVV10's, from our DFT code. Its free atoms were relaxed in r²SCAN in VASP, to a largest force of 0.03 eV/Å.", "threshold_in_r²SCAN": {"eV": 9.23, "between_eV": [8.983, 9.477], "found": "as the middle of those two kicks, to within 2.7%", "the_Ta_leaves_just_above_it_as": "Ta", "ratio_to_the_frozen_removal_energy": 1.0}, "doubts": ["Some of these results are doubtful; see the notes after them."], "the_kicked_atoms": {"about": "In r²SCAN, before the kick. Bonds are judged by distance, up to 1.25 times the covalent radii's sum, but none is counted between a compound's cations, and only one for an H on a non-metal. Bader's charges scatter by about 0.1 e between like atoms.", "kicked_mass_Da": 180.9, "depth_of_the_Ta_under_the_highest_atom_Å": 0.35, "bonds_to_the_rest_Å": {"Ta–N": [2.08, 2.21, 2.21, 2.24, 2.24]}, "Bader_charges_e": {"the_kicked_Ta": 1.84, "mean_of_the_atoms_that_hold_it": {"N": -1.74}}, "the_slab's_moment_μB": 3.12}, "frozen_removal_energy": {"about": "The energy to take the kicked atoms far away with every atom frozen, theirs and the slab's, as single points on the r²SCAN structure. The slab and the free atoms are each neutral, and each the lowest that a few starting spins led to. The other methods start from r²SCAN's electronic states, and only rVV10 has long-range dispersion. Nothing relaxes, so it's more than a desorption energy.", "eV": {"r²SCAN": 9.26, "r²SCAN+rVV10": 9.72, "PBEsol": 10.73, "RPBE": 8.29}, "the_methods": "agree that it costs energy", "spread_eV": 2.44, "spread_%_of_r²SCAN's": 26.4, "moments_in_r²SCAN_μB": {"free Ta": 3, "the slab that is left": 0.15}}, "trials_in_r²SCAN": [{"kick_eV": 8.983, "outcome": "the Ta turned back", "after_fs": 687, "steps_calculated": 246, "highest_rise_Å": 4.15, "drift_of_the_total_energy_%_of_the_kick": 2.8}, {"kick_eV": 9.477, "outcome": "Ta leaves", "after_fs": 317, "steps_calculated": 116, "highest_rise_Å": 4.33, "kinetic_energy_along_the_normal_eV": 0.38, "binding_that_remains_eV": 0.18, "spare_eV": 0.14, "gained_by_changes_of_spin_state_eV": 0.04, "drift_of_the_total_energy_%_of_the_kick": 0.5}, {"kick_eV": 13.27, "outcome": "Ta leaves", "after_fs": 168, "steps_calculated": 62, "highest_rise_Å": 4.44, "kinetic_energy_along_the_normal_eV": 4.17, "binding_that_remains_eV": 0.2, "spare_eV": 4.02, "drift_of_the_total_energy_%_of_the_kick": -0.4}], "the_slowest_flight_that_left": {"about": "In r²SCAN, after the kick of 9.477 eV. The rise, the kinetic energy and the pull are along the normal, for the centre of mass of the kicked atoms with any ligands that hung on them, less any that have broken away. Their moment is that within the PAW spheres, which hold only part of it.", "columns": ["fs", "rise_Å", "kinetic_energy_eV", "the_cell's_potential_energy_eV", "pull_back_eV_per_Å", "moment_μB"], "rows": [[16.41, 0.51, 8.37, 1.07, 2.85, 0.56], [36.06, 1.07, 6.82, 2.56, 2.86, 1.34], [55.71, 1.56, 4.96, 4.18, 4.62, 1.63], [78.17, 2.02, 2.99, 5.94, 3.57, 2.12], [109.04, 2.5, 1.84, 7.08, 1.76, 2.45], [151.15, 3.01, 1.04, 7.47, 0.98, 2.17], [204.48, 3.52, 0.67, 8.48, 0.63, 2.16], [269.04, 4.01, 0.46, 8.47, 0.31, 2.14]], "hardest_pull_eV_per_Å": 4.65, "at_a_rise_of_Å": 1.62, "as_Ta_comes_clear": {"angle_from_the_normal_deg": 8, "kinetic_energy_of_its_sideways_motion_eV": 0.01, "kinetic_energy_of_the_slab_eV": 0.72, "largest_move_of_an_atom_of_the_slab_Å": 0.18}}, "least_energy_of_a_particle_that_could_give_the_kick": {"about": "By the kinematics of one elastic head-on collision, from the r²SCAN threshold. They hold only for one direct hit from behind the atom, as by an electron that has crossed a thin foil, and aren't thresholds for a plasma's ions.", "an_ion_eV": {"He": 109.0, "Ne": 25.6, "Ar": 15.6, "Kr": 10.7, "Xe": 9.47}, "an_electron_keV": 508.0}, "tests_of_the_method": {"The frozen removal energy in r²SCAN on a shifted 4×4 mesh": {"eV": 9.69, "difference_eV": 0.43, "difference_%": 4.6}}, "structure": {"about": "In Å, with atoms counted from 0.", "cell": [[8.774, 0.0, 0.0], [0.0, 8.774, 0.0], [0.0, 0.0, 20.8]], "symbols": ["Ta", "Ta", "Ta", "Ta", "Ta", "Ta", "Ta", "Ta", "N", "N", "N", "N", "N", "N", "N", "N", "Ta", "Ta", "Ta", "Ta", "Ta", "Ta", "Ta", "Ta", "N", "N", "N", "N", "N", "N", "N", "N", "Ta", "Ta", "Ta", "Ta", "Ta", "Ta", "Ta", "Ta", "N", "N", "N", "N", "N", "N", "N", "N", "Ta", "Ta", "Ta", "Ta", "Ta", "Ta", "Ta", "Ta", "N", "N", "N", "N", "N", "N", "N", "N"], "positions": [[2.194, 4.387, 2.0], [4.387, 6.581, 2.0], [2.194, 0.0, 2.0], [4.387, 2.194, 2.0], [6.581, 4.387, 2.0], [0.0, 6.581, 2.0], [6.581, 0.0, 2.0], [0.0, 2.194, 2.0], [4.387, 4.387, 2.0], [6.581, 6.581, 2.0], [4.387, 0.0, 2.0], [6.581, 2.194, 2.0], [0.0, 4.387, 2.0], [2.194, 6.581, 2.0], [0.0, 0.0, 2.0], [2.194, 2.194, 2.0], [4.387, 4.387, 4.194], [6.581, 6.581, 4.194], [4.387, 0.0, 4.194], [6.581, 2.194, 4.194], [0.0, 4.387, 4.194], [2.194, 6.581, 4.194], [0.0, 0.0, 4.194], [2.194, 2.194, 4.194], [6.581, 4.387, 4.194], [0.0, 6.581, 4.194], [6.581, 0.0, 4.194], [0.0, 2.194, 4.194], [2.194, 4.387, 4.194], [4.387, 6.581, 4.194], [2.194, 0.0, 4.194], [4.387, 2.194, 4.194], [6.462, 4.268, 6.485], [0.119, 6.699, 6.483], [6.462, -0.119, 6.483], [0.119, 2.312, 6.485], [2.075, 4.268, 6.483], [4.506, 6.699, 6.485], [2.075, -0.119, 6.486], [4.506, 2.312, 6.483], [-0.131, 4.519, 6.402], [2.325, 6.449, 6.402], [-0.131, 0.131, 6.402], [2.325, 2.062, 6.402], [4.256, 4.519, 6.402], [6.712, 6.449, 6.402], [4.256, 0.132, 6.402], [6.712, 2.062, 6.402], [0.024, 4.362, 8.467], [2.171, 6.607, 8.467], [0.026, -0.022, 8.468], [2.168, 2.216, 8.467], [4.413, 4.364, 8.468], [6.555, 6.604, 8.467], [4.411, -0.025, 8.467], [6.558, 2.219, 8.467], [2.202, 4.395, 8.813], [4.378, 6.572, 8.819], [2.203, 0.009, 8.82], [4.379, 2.186, 8.814], [6.591, 4.397, 8.82], [-0.008, 6.573, 8.814], [6.589, 0.008, 8.814], [-0.009, 2.185, 8.82]], "held_atoms": [0, 1, 2, 3, 4, 5, 6, 7, 8, 9, 10, 11, 12, 13, 14, 15, 16, 17, 18, 19, 20, 21, 22, 23, 24, 25, 26, 27, 28, 29, 30, 31], "kicked_atoms": [48], "direction_of_the_kick": [0, 0, 1], "moves_of_over_0.2_Å_by_the_end_of_the_trial_at_9.477_eV": {"Ta 48": [-0.14, 0.04, 4.33]}}, "notes_on_the_results": {"doubts": ["r²SCAN gives this metal's slab magnetic moments, which the real one probably lacks."]}, "run_times": ["r²SCAN relaxation in VASP (64 atoms): 1,097 s on 32 vCPUs (Intel Xeon).", "single point in VASP (r²SCAN), 6 runs (63 to 64 atoms): 302 to 1,687 s each on 32 vCPUs (AMD EPYC, Intel Xeon).", "single points of a free atom or molecule in VASP, in several spin states (r²SCAN) (1 atoms): 1,323 s on 16 vCPUs (AMD EPYC).", "a leg of a r²SCAN trajectory in VASP, 20 runs (64 atoms): 2,108 to 9,261 s each on 32 vCPUs (AMD EPYC, Intel Xeon).", "single points in VASP (r²SCAN, r²SCAN+rVV10, PBEsol, RPBE), 2 runs (63 to 64 atoms): 343 to 1,581 s each on 32 vCPUs (AMD EPYC, Intel Xeon).", "single points of a free atom or molecule in VASP, in several spin states (r²SCAN, r²SCAN+rVV10, PBEsol, RPBE) (1 atoms): 979 s on 16 vCPUs (AMD EPYC).", "r²SCAN single point in VASP, with Bader's charges by critic2 (64 atoms): 1,094 s on 32 vCPUs (AMD EPYC)."]}